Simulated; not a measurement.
{"formula": "Mo2SeS3", "space_group": "P3m1", "property": "point defect", "of": {"defect": "Se vacancy"}, "method": {"name": "HSE06 supercell at one k-point, with the atoms held where r²SCAN+rVV10 left them after a search in PBEsol, and corrected for its size", "program": "VASP 6.6.1, with our DFT code for the band gap and the permittivities, and pydefect 0.10.1 for the correction", "known_error": "Seven anion vacancies' levels were 0.5 eV from measured ones on average."}, "notes": ["Charges from +2 to −2 were calculated, in a supercell of 54 atoms whose images lie 9.6 Å apart. There, at one mean-value k-point, away from Γ, VASP relaxed nine defect structures with PBEsol, and then, with r²SCAN+rVV10, the best at each charge that the defect held. A relaxation stops, often at its first step in the second functional, once it is predicted to gain under 4 meV more in the first or 8 meV in the second, and that gain is counted. One that runs out of steps may have up to 50 meV left. The size correction (after Kumagai and Oba) uses a static permittivity of 6.1 to 15.4 by axis."], "caution": "The crystal's structure or ground state is in some doubt; see the notes after the results.", "values": {"host_band_gap_eV": 1.17, "stable_charges": [0, -1], "transition_levels": [{"charges": "0/-1", "above_valence_band_eV": 1.04, "below_conduction_band_eV": 0.13}]}, "structure": {"cell": {"a": 3.205, "c": 12.595}, "sites": [["Mo", "1a", 0, 0, 0], ["Mo", "1b", "1/3", "2/3", 0.4899], ["Se", "1a", 0, 0, 0.6252], ["S", "1a", 0, 0, 0.3682], ["S", "1b", "1/3", "2/3", 0.1228], ["S", "1b", "1/3", "2/3", 0.8773]], "relaxed_in": "r²SCAN+rVV10", "starting_structure": "a calculated one from the Materials Project"}, "ground_state": {"method": "r²SCAN+rVV10", "program": "our DFT code", "energy_above_hull_meV_per_atom": 7, "magnetic_order": "none"}, "notes_on_the_results": {"notes": ["VASP then ran HSE06 on three of the defect's structures and on the perfect cell, with the atoms held. Those are the states that were stable in r²SCAN or might become so, and the hybrid hasn't tested any other charge. The valence-band top is the perfect cell's highest level, moved by r²SCAN's step from its k-point to the true top, and the gap of 1.2 eV is HSE06's by our DFT code.", "As the Fermi level rises through the gap, the defect's charge goes from 0 to −1. (0/−1) lies 1.04 eV above the valence-band top and 0.13 eV below the conduction-band bottom. No positive state was found to be stable in the gap.", "Counting from the valence-band top, the study from r²SCAN+rVV10's energies, in the same gap, has (0/−1) at 1.04 eV.", "At a charge of 0, its 3 nearest Mo (at first 2.52 Å away) move about 0.05 Å inwards. At a charge of −1, with one unpaired electron and 74% of the atoms' spin on two Mo, its 3 nearest Mo (at first 2.52 Å away) move by under 0.05 Å on average.", "The remaining notes are on the crystal's structure and ground state.", "An estimate puts this formula's other structure higher. It rests on a stored DFT result in our DFT code's r²SCAN, shifted by a fit to the scale of our DFT code's r²SCAN+rVV10. Only the shift depends on a structure that a learned potential relaxed.", "At its size, the gap in r²SCAN+rVV10 is typically 20 to 40% too narrow, by our tests, and can be under half the real one."]}, "run_times": {"this_property": ["Our DFT code, r²SCAN single point, 2 runs (6 atoms): 5 s (98 k-points) and 9 s (432 k-points) on 4 vCPUs (Intel Xeon).", "Our DFT code, r²SCAN single point with band energies, 3 runs (6 atoms, 225 k-points): from 6 s (bands at 4 k-points) to 17 s (bands at 179 k-points) on 4 vCPUs, summing to 31 s.", "Our DFT code, HSE06 single point with band energies (6 atoms, 225 k-points, bands at 2 k-points): 55 s on 16 vCPUs (AMD EPYC).", "Our DFT code, HSE06 single point (6 atoms, 225 k-points): 40 s on 16 vCPUs (AMD EPYC).", "Our DFT code, r²SCAN DFPT Γ-point phonons, permittivity and Born charges with their ground state (6 atoms, 225 k-points, 225-point k-mesh for the density and further k-points of its own for the field's response): 19 s on 16 vCPUs (AMD EPYC).", "pydefect, finite-size charge corrections, 11 runs: 2 to 3 s each on 4 vCPUs (AMD EPYC), summing to 29 s.", "Its runs, timed or not, include those on the perfect crystal, and the semilocal search for the defect's structures."]}}